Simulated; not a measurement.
{"formula": "TlInF4", "space_group": "C2/c", "property": "relaxed structure and formation energy", "method": {"name": "r²SCAN", "program": "our DFT code", "known_error": "On oxides and halides in our tests, it missed measured formation enthalpies by 0.07 eV per atom and volumes by 1% on average. Its competing phases and elements may have used any of our builds. Put on one zero, their energies agreed within 0.13 meV per atom in nine of ten, but about one magnetic run in fifty ended in another state."}, "notes": ["The values with spin–orbit coupling rest on a further run, with no atom moved. All the others leave it out. In our tests on six compounds, our DFT code and VASP differed by 0.01 eV per atom on average in the coupling's effect on the formation energy.", "The hull is built from a list of measured and predicted phases of these elements, in the same method. Most of those were relaxed by a learned potential and then loosely by DFT, which in a few left the potential's cell as it was.", "Without spin–orbit coupling, which lowers free atoms of Tl, Pb, Bi and Po, the cohesive energy is too high.", "A label such as F1 counts that element's sites, in the structure's order.", "The formation energy is relative to hcp Tl, tetragonal In and F₂ molecules.", "Without spin–orbit coupling, the gap in r²SCAN of a halide of Tl or Pb is typically about 10% too narrow."], "caution": "Some of these results are doubtful; see the notes after them.", "values": {"formation_energy_eV_per_atom": -2.555, "energy_above_hull_meV_per_atom": 0, "cohesive_energy_eV_per_atom": 3.89, "band_gap_eV": 3.36, "gap_is_direct": true, "least_direct_gap_eV": 3.36, "density_g_per_cm3": 6.51, "volume_Å3_per_atom": 16.79, "magnetic_order": "none", "formation_energy_with_spin_orbit_eV_per_atom": -2.521, "band_gap_with_spin_orbit_eV": 3.31, "least_direct_gap_with_spin_orbit_eV": 3.31, "dimensions_of_bonding": 3, "is_polar": false, "nearest_neighbours_Å": {"In–F": 2.03, "Tl–F": 2.57}, "neighbours": {"Tl": "4 F (2 at 2.57 and 2 at 2.73 Å) [TlF₄, all to one side, with angles of 73, 79 and 144°; 2 more F at 3.19 Å]", "In": "6 F (2 at 2.03, 2 at 2.11 and 2 at 2.12 Å) [InF₆ octahedron, angles 87 to 93°]", "F1": "1 In at 2.03 Å and 2 Tl at 2.57 and 2.73 Å", "F2": "2 In at 2.11 and 2.12 Å (138° apart)"}, "shortest_distances_of_other_pairs_Å": {"Tl–Tl": 3.79, "In–In": 3.94}, "lowest_mixture_of_other_formulas": [{"formula": "TlIn2F7", "space_group": "Cmmm", "share_of_atoms": 0.556, "formation_energy_eV_per_atom": -2.666, "structure_is_from": "Alexandria"}, {"formula": "Tl2InF5", "space_group": "C2/c", "share_of_atoms": 0.444, "formation_energy_eV_per_atom": -2.404, "structure_is_by_analogy": true}], "energy_above_that_mixture_meV_per_atom": -5}, "structure": {"cell": {"a": 13.616, "b": 5.344, "c": 5.804, "beta": 107.44}, "sites": [["Tl", "4e", 0, 0.2282, 0.25], ["In", "4c", 0.25, 0.25, 0], ["F", "8f", 0.1054, 0.3861, 0.9438], ["F", "8f", 0.2027, 0.0627, 0.6641]], "relaxed_in": "r²SCAN", "before_relaxation": {"source": "a calculated one from the Open Quantum Materials Database", "space_group": "C2/c", "cell": {"a": 13.266, "b": 5.181, "c": 5.71, "beta": 107.79}, "sites": [["Tl", "4e", 0, 0.2007, 0.25], ["In", "4c", 0.25, 0.25, 0], ["F", "8f", 0.1026, 0.3944, 0.9542], ["F", "8f", 0.1971, 0.0858, 0.6429]]}}, "notes_on_the_results": {"notes": ["DFT reaches this structure both by itself and after a learned potential has taken the relaxation's first steps. No distortion of lower symmetry was looked for, except any that an order of spins or orbitals brings, so the crystal may be unstable against one.", "Through its 4 F, Tl shares edges with 2 Tl, and corners with 4 In. Through its 6 F, In shares corners with 4 Tl and 4 In (In–F–In 138°).", "Learned potentials relaxed some other structures of this formula and put them higher, and DFT didn't calculate them, so one may still be lower.", "No moments survive from a start with parallel spins.", "The band gap is direct, at the zone-boundary point k = (1, 0, 0). Here k is in the reciprocal axes of the conventional cell."]}, "run_times": {"relaxation_and_ground_state": ["The learned potential PET-MAD, first guess at the structure, which DFT may not use (12 atoms): 12 s on 4 vCPUs (AMD EPYC).", "Our DFT code, r²SCAN single point, 3 runs (12 atoms): from 4 s (32 k-points) to 10 s (48 k-points, spin-polarised) on 4 vCPUs (AMD EPYC), summing to 21 s.", "Our DFT code, r²SCAN relaxation, 3 runs (12 atoms): from 7 s (32 k-points, 5 steps) to 16 s (48 k-points, 7 steps) on 4 vCPUs (AMD EPYC), summing to 37 s.", "Our DFT code, r²SCAN relaxation (12 atoms, 200 k-points, 2 steps): 8 s on 16 vCPUs (AMD EPYC).", "Our DFT code, r²SCAN single point with band energies (12 atoms, 48 k-points, bands at 88 k-points): 7 s on 16 vCPUs (AMD EPYC).", "Our DFT code, r²SCAN single point with band energies (12 atoms, 48 k-points, bands at 5 k-points): 5 s on 4 vCPUs (AMD EPYC).", "Our DFT code, r²SCAN+SOC single point with band energies (12 atoms, 32 k-points, bands at 10 k-points): 7 s on 16 vCPUs (AMD EPYC).", "Together these used 11 vCPU-minutes."]}}